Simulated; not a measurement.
{"formula": "C6H6Li2O6", "space_group": "C2/m", "property": "band gap", "method": {"name": "HSE06, without phonons or spin–orbit coupling, but for the values that name the coupling", "program": "dft", "known_error": "In our tests on 150 semiconductors to which it gave 1 to 4 eV, HSE06 missed the measured gap by 0.3 eV on average, and was up to about 1 eV too narrow in ionic ones."}, "notes": ["HSE06's band edges were sought on its k-mesh, at points where the ground state's bands lie at or near their edges, and where its own levels pointed to a narrower gap. So a place that symmetry doesn't fix is usually taken from those bands, and is only rough.", "Coordinates of k are in the reciprocal axes of the conventional cell."], "values": {"band_gap_eV": 2.41, "gap_type": "indirect, but nearly direct", "valence_top_at": "near k = (0, 0.56, 0)", "conduction_bottom_at": "near k = (0, 0.36, 0)", "least_direct_gap_eV": 2.43, "least_direct_gap_at": "near k = (0.02, 0.4, −0.01)", "band_gap_with_spin_orbit_eV": 2.41}, "structure": {"cell": {"a": 15.827, "b": 6.237, "c": 7.889, "beta": 116.31}, "sites": [["Li", "4i", 0.101, 0, 0.0493], ["Li", "4i", 0.2828, 0, 0.9333], ["H", "4i", 0.1649, 0, 0.5212], ["H", "4i", 0.4874, 0, 0.1684], ["H", "8j", 0.175, 0.3175, 0.2933], ["H", "8j", 0.2445, 0.174, 0.2476], ["C", "4i", 0.0165, 0, 0.336], ["C", "4i", 0.0832, 0, 0.6795], ["C", "4i", 0.0948, 0, 0.5143], ["C", "4i", 0.4112, 0, 0.3355], ["C", "4i", 0.4179, 0, 0.5345], ["C", "4i", 0.493, 0, 0.3106], ["O", "4i", 0.0213, 0, 0.1817], ["O", "4i", 0.1491, 0, 0.8456], ["O", "4i", 0.3287, 0, 0.2012], ["O", "4i", 0.3405, 0, 0.5454], ["O", "8j", 0.1857, 0.256, 0.1901]], "relaxed_in": "r²SCAN+rVV10", "starting_structure": "a measured one from the Crystallography Open Database"}, "ground_state": {"method": "r²SCAN+rVV10", "program": "dft", "energy_above_hull_meV_per_atom": 170, "band_gap_eV": 1.72, "magnetic_order": "none"}, "notes_on_the_results": {"notes": ["At their nearest, the two edges' k-points lie 0.20 Å⁻¹ apart.", "Spin–orbit coupling doesn't change the gap in r²SCAN on this structure, and so is taken not to change HSE06's."]}, "run_times": {"this_property": ["HSE06 single point with band energies (40 atoms, 36 k-points, bands at 6 k-points): 42 s on 16 vCPUs (AMD EPYC).", "r²SCAN single point (40 atoms, 36 k-points): 15 s on 4 vCPUs (AMD EPYC).", "r²SCAN single point (40 atoms, 120 k-points): 9 s on 16 vCPUs (AMD EPYC).", "r²SCAN single point with band energies, 4 runs (40 atoms, 36 k-points): from 7 s (bands at 15 k-points) to 12 s (bands at 80 k-points) on 16 vCPUs (AMD EPYC), summing to 40 s.", "r²SCAN+SOC single point with band energies (40 atoms, 36 k-points, with a search for the band edges over many further k-points): 20 s on 16 vCPUs (AMD EPYC).", "Together these used 31 vCPU-minutes.", "Of these, the runs added for a study of the band edges with spin–orbit coupling (methods run: r²SCAN, r²SCAN+SOC) used 19 vCPU-minutes.", "A calculation may also rest on runs that weren't added for it."]}}